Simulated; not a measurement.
{"step": "Hacac* → acac* + H*", "abbreviations": {"Hacac": "acetylacetone (enol), C5H8O2", "acac": "acetylacetonate, C5H7O2"}, "face": "Ru(10-11)", "about": "Part of a network of reactions for the thermal atomic layer deposition of Ru on itself. The slab was cut from the crystal at rev-vdW-DF2's lattice (a = 2.711, c = 4.276 Å), and is 6.5 Å thick, with its lowest 50% of atoms held. In rev-vdW-DF2 its surface energy is 10% above that of the lowest face that was tried, (0001). In rev-vdW-DF2's tests of this slab with Cl, CO and an adatom, a finer k-mesh than the energies' moved an energy of adsorption by up to 0.02 eV (1.0%), a wider cell (where the site was the same) by 0.008 eV (0.4%), and more held layers by 0.09 eV (4.8%), where the percentages are of those energies' mean size.", "method": "Plane-wave PAW DFT in our DFT code. rev-vdW-DF2 made the structures and vibrations, from starts that learned potentials proposed, and r²SCAN+rVV10, optB88-vdW and RPBE are single points on those structures. optB88-vdW is close kin to rev-vdW-DF2, so their agreement shows little, and RPBE has no dispersion, so it binds large fragments too weakly. A star marks what is adsorbed. Each fragment is alone in its cell on a clean face, where a film that grows is crowded and rough. Energies are electronic, with no zero-point energy unless they say so. The slab is Ru56, with its lowest 28 atoms held, in a cell of 0.93 nm² by 25 Å, with a dipole correction. Its k-mesh is 2×2 shifted for structures and 3×3 for energies, which are extrapolated from a Gaussian smearing of 0.2 eV. Each energy had a search for lower electronic states. rev-vdW-DF2's also tested for a magnet, and the other methods have spin only where it found one. Wavenumbers are with the slab held still, so by the reduced mass the stretch of a bond to one of its atoms is too low, by up to about half where that atom is much the lighter. Reactants and products are each at their lowest found, and apart, from runs that aren't among those timed here. Free molecules and solids were relaxed in rev-vdW-DF2 too, in cells and meshes of their own, and each method has one cutoff for them and the slab. Atoms count as bonded within 1.22 times the sum of their covalent radii plus 0.1 Å, and hollows of different stacking aren't told apart.", "search": "The learned potential PET-MAD began 18 scans and 40 guesses with the bonds half made, and refined the lowest, which it also tried at 24 other places. Another learned potential climbed from 32 copies of the lowest tops. DFT tried 4 of the lowest paths, and a lower one may exist. Moves between sites and conformers are taken to be faster than the step. One calculator jumped between all these structures, which is the likely cause of any warning on its trajectory's energy.", "known_errors": ["Against 15 barriers of small molecules on Ru, Rh, Ir and NiAl, derived from measurements (three are those of functionals that match molecular beams, one of them RPBE), the mean absolute error was 0.41 eV (46% of the mean size) in rev-vdW-DF2, 0.50 (55%) in r²SCAN+rVV10, 0.35 (39%) in optB88-vdW and 0.16 (18%) in RPBE. On average rev-vdW-DF2 put the 7 from the gas 0.56 eV (77%) too low, the 5 splittings on the surface 0.29 eV (31%) too low and the 3 recombinations 0.28 eV (22%) too high. In rev-vdW-DF2, 29 differences between them of over 0.2 eV (0.87 on average) were 58% off, and 86% had the right sign. So rev-vdW-DF2 missed our pass mark (0.2 eV and 25%, with differences under 50% off and 85% right in sign). RPBE met it. Trends between faces are barely tested. No measured case had a halogen, a precursor or a large ligand, or was on Mo or a silicide.", "A random 162 steps were searched again on PET-MAD alone, about three times as hard and from another seed. In rev-vdW-DF2 its top was over 0.1 eV lower (about 14% of a typical barrier) in 24, and that much higher in 11. Only 10 of the lower ones were converged saddles that lead to the products, and those were at most 0.5 eV lower.", "As a test of the program alone, VASP made r²SCAN+rVV10 single points on the same structures for 1099 steps of smaller fragments without spin. Its barriers differed from our DFT code's by a mean 0.004 eV (0.6% of their mean size), and by at most 0.03."], "outcome": "The top is a saddle that was converged on DFT's forces, with a negative curvature along its mode. DFT relaxations from its two sides gave the structures before and after it. Those could stop at 0.05 eV/Å, so either may be a shelf and no true minimum.", "top_above_the_reactants_eV": {"rev-vdW-DF2": 0.6, "r²SCAN+rVV10": 0.57, "optB88-vdW": 0.7, "RPBE": 0.76, "range": "0.19 eV, 29% of their mean size (0.13 eV without RPBE)"}, "top_above_the_free_molecule_eV": {"rev-vdW-DF2": -1.54, "r²SCAN+rVV10": -1.96, "optB88-vdW": -1.38, "RPBE": 0.59, "range": "2.55 eV, 186% of their mean size (0.58 eV without RPBE)", "signs": "differ, but only by RPBE's"}, "reaction_energy_eV": {"rev-vdW-DF2": -0.87, "r²SCAN+rVV10": -1.02, "optB88-vdW": -0.78, "RPBE": -0.72, "range": "0.30 eV, 35% of their mean size (0.24 eV without RPBE)", "signs": "agree"}, "rates": {"about": "By transition-state theory, at kT/h over the highest in free energy of the top and the two sides, with no tunnelling, diffusion or count of equivalent paths. Where two fragments meet, a constant is per site, and is to be multiplied by both coverages. The adsorbate's atoms vibrate harmonically on a rigid slab, with imaginary modes and those under 50 cm⁻¹ raised to that, which understates the entropy of what is loosely bound.", "°C": [200, 300, 400], "forward": {"rev-vdW-DF2_zero_point_change_to_the_top_eV": -0.2, "rev-vdW-DF2_prefactor_over_the_top_at_300_°C_per_s": "7.5e+12", "log10_rate_constant_per_s": {"rev-vdW-DF2": [8.6, 9.4, 10.0], "r²SCAN+rVV10": [8.8, 9.6, 10.2], "optB88-vdW": [7.5, 8.5, 9.2], "RPBE": [6.9, 8.0, 8.8], "range": [1.9, 1.6, 1.4], "range_without_RPBE": [1.3, 1.1, 1.0]}}, "backward": {"rev-vdW-DF2_zero_point_change_to_the_top_eV": -0.06, "rev-vdW-DF2_prefactor_over_the_top_at_300_°C_per_s": "1.9e+13", "log10_rate_constant_per_s": {"rev-vdW-DF2": [-1.8, 0.9, 2.8], "r²SCAN+rVV10": [-3.1, -0.2, 1.9], "optB88-vdW": [-1.9, 0.8, 2.7], "RPBE": [-1.9, 0.8, 2.7], "range": [1.3, 1.1, 0.9], "range_without_RPBE": [1.3, 1.1, 0.9]}}, "from_the_gas": {"about": "Of an ideal gas that is trapped at every collision, and then either leaves or takes this step, on 15 sites a nm².", "collisions_per_site_and_s_at_10_Pa": [8100.0, 7300.0, 6800.0], "log10_chance_per_collision": {"rev-vdW-DF2": [0.0, 0.0, 0.0], "r²SCAN+rVV10": [0.0, 0.0, 0.0], "optB88-vdW": [0.0, 0.0, 0.0], "RPBE": [-11.1, -10.3, -9.6], "range": [11.1, 10.3, 9.6], "range_without_RPBE": [0.0, 0.0, 0.0]}}}, "in_rev-vdW-DF2": {"apart": {"Hacac*": "C to 1 Ru (×2); O to 1 Ru (×2); C to 2 Ru", "acac*": "C to 1 Ru (×3); H to 1 Ru; C to 2 Ru; O to 2 Ru (×2)", "H*": "H to 3 Ru"}, "along_the_path": {"before": {"eV_against_the_top_on_the_structures_mesh": -0.52, "parting_O14–H15_Å": 0.98, "bonded": "C to 1 Ru (×3); H to 1 Ru; C to 2 Ru; O to 2 Ru; O to 1 Ru"}, "top": {"eV_against_the_top_on_the_structures_mesh": 0.0, "parting_O14–H15_Å": 1.24, "bonded": "C to 1 Ru (×3); H to 1 Ru; C to 2 Ru; O to 2 Ru (×2)"}, "after": {"eV_against_the_top_on_the_structures_mesh": -1.27, "parting_O14–H15_Å": 2.49, "bonded": "C to 1 Ru (×4); H to 1 Ru; O to 2 Ru (×2); H to 2 Ru"}}, "at_the_top": {"bonds_to_the_slab_Å": {"C1–Ru(s)": [2.5], "H3–Ru(s)": [1.95], "C5–Ru(s)": [2.41, 2.48], "O6–Ru(s)": [2.14, 2.18], "C7–Ru(s)": [2.14], "C9–Ru(s)": [2.1], "O14–Ru(s)": [2.23, 2.3]}, "own_bonds_Å": {"C1–H3": 1.15, "C1–C5": 1.51, "C5–O6": 1.38, "C5–C7": 1.46, "C7–C9": 1.48, "C9–C10": 1.5, "C9–O14": 1.44, "O14–H15": 1.24}, "bader_charge_e": -0.88, "bader_charges_e": {"C1": -0.04, "C5": 0.43, "O6": -1.02, "C7": -0.12, "C9": 0.3, "C10": 0.03, "O14": -0.95}, "work_function_eV": {"clean": 5.2, "with_it": 4.18}, "d_band_centre_of_the_bonded_atoms_when_clean_eV": -1.38, "largest_move_of_a_slab_atom_Å": 0.11, "wavenumbers_cm-1": "1317i 100 131 148 191 222 227 234 243 280 309 321 400 432 498 500 563 568 725 798 806 841 912 953 1006 1010 1040 1080 1107 1183 1201 1302 1345 1347 1374 1420 1424 1518 2364 2907 2944 2982 2992 3027 3046", "structure_Å": "C1 0.00 0.00 2.49; H2 -0.34 0.77 3.21; H3 -0.98 -0.21 1.92; H4 0.26 -0.93 3.01; C5 1.16 0.56 1.71; O6 1.10 1.92 1.49; C7 2.46 -0.08 1.85; H8 2.44 -1.04 2.37; C9 3.74 0.66 1.98; C10 3.96 1.63 3.10; H11 3.19 2.41 3.07; H12 3.89 1.10 4.07; H13 4.95 2.11 3.03; O14 4.82 -0.27 1.78; H15 5.84 0.24 1.28; Ru(s) -0.45 -0.31 0.05; Ru(s) 2.23 -0.32 -0.26; Ru(s) 2.21 2.44 -0.27; Ru(s) -0.46 2.45 0.07; Ru(s) 4.47 1.11 0.06; Ru(s) 4.47 -1.74 0.04"}}, "notes": ["No barrier was sought between the gas and its adsorbed state."], "run_times": ["a search for a fragment's poses with the learned potential PET-MAD (71 atoms): 431 s on 16 vCPUs (AMD EPYC).", "a search for a step's saddles with the learned potential PET-MAD (71 atoms): 791 s on 16 vCPUs (Intel Xeon).", "rev-vdW-DF2 search for a saddle and its ends in our DFT code, with the learned potential PET-MAD choosing the steps, 2 runs (71 atoms): 385 to 840 s each on 16 vCPUs (AMD EPYC, Intel Xeon).", "rev-vdW-DF2 relaxation of a slab in our DFT code (56 atoms): 27 s on 16 vCPUs (AMD EPYC).", "rev-vdW-DF2 single point on a slab in our DFT code, with a search for lower electronic states, 3 runs (56 to 71 atoms): 19 to 386 s each on 16 vCPUs (AMD EPYC).", "r²SCAN+rVV10 single point on a slab in our DFT code, with a search for lower electronic states, 2 runs (56 to 71 atoms): 107 to 193 s each on 16 vCPUs (AMD EPYC, Intel Xeon).", "optB88-vdW single point on a slab in our DFT code, with a search for lower electronic states, 2 runs (56 to 71 atoms): 44 to 68 s each on 16 vCPUs (AMD EPYC, Intel Xeon).", "RPBE single point on a slab in our DFT code, with a search for lower electronic states, 2 runs (56 to 71 atoms): 29 to 35 s each on 16 vCPUs (AMD EPYC).", "searches for saddles and their ends with a learned potential, and not DFT (71 atoms): 30 s on one shared H100.", "rev-vdW-DF2 force constants of an adsorbate by finite differences in our DFT code, 3 runs (71 atoms): 330 to 747 s each on 16 vCPUs (AMD EPYC, Intel Xeon)."]}